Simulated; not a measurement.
{"formula": "TiNbO4", "space_group": "I4_1md", "property": "band gap", "method": {"name": "HSE06, without phonons or spin–orbit coupling", "program": "dft", "known_error": "In our tests on seven magnetic oxides of Ti or V, HSE06's gap was 0.9 to 2.2 eV wider than the measured one."}, "notes": ["Whether the gap is direct is judged in the zone of the magnetic cell, which is twice as large as the crystal's primitive cell and folds its bands.", "HSE06 can hold up moments and open a false gap in a compound that is really a metal, as many with one d electron or a mixed valence are.", "The remaining notes are on the crystal's structure and ground state.", "r²SCAN+U can choose the wrong magnetic order, or give one to a crystal that really has none.", "A U can give moments to a compound with one d electron that really has none, as it does the metal SrVO₃, and VO₂, whose ions really pair."], "values": {"band_gap_eV": 1.49, "gap_type": "indirect, but nearly direct", "least_direct_gap_eV": 1.51, "sizes_of_the_largest_moments_within_atomic_spheres_μB": {"Ti": 0.66}}, "structure": {"cell": {"a": 6.679, "c": 6.141}, "sites": [["Ti", "4a", 0, 0, 0], ["Nb", "4a", 0, 0, 0.4875], ["O", "8b", 0, 0.1983, 0.7401], ["O", "8b", 0, 0.203, 0.2629]], "relaxed_in": "r²SCAN+U (U = 1.4 eV on Ti)", "starting_structure": "a guess, made by putting other elements into another crystal's structure, and relaxing or resizing it with learned potentials"}, "ground_state": {"method": "r²SCAN+U", "program": "dft", "energy_above_hull_meV_per_atom": 0, "band_gap_eV": 0.74, "magnetic_order": "antiferromagnetic"}, "run_times": {"this_property": ["HSE06 single point with band energies (24 atoms, 30 k-points, bands at 5 k-points, spin-polarised): 6.2 min on 16 vCPUs (Intel Xeon)."]}}